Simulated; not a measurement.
{"formula": "CrAs", "space_group": "P6_3/mmc", "property": "relaxed structure and ground state", "method": {"name": "PBE+U (U = 2.8 eV on Cr)", "program": "dft", "in_general": "The crystal is relaxed with density functional theory in a plane-wave PAW code, using PBE+U, with spin. That is PBE, a GGA functional, with Dudarev's U of 2.4 eV on V, 2.8 eV on Cr, 3.9 eV on Mn, 3.5 eV on Fe, 3.32 eV on Co, 6.2 eV on Ni, 4.38 eV on Mo and 6.2 eV on W. DFT starts from a learned potential's guess (PET-MAD or PET-OMat) where that lies near the starting structure, and from the starting structure too where the guess goes far. A few collinear magnetic orders are tried wherever a moment survives, and the relaxation keeps the starting symmetry unless such an order, or an order of the orbitals, lowers it. All this is at 0 K, for perfectly ordered crystals, without zero-point energy, spin–orbit coupling or long-range dispersion forces. Each U acts on the metal's d orbitals, made orthogonal to its neighbours' orbitals. The values are those that Wang et al. use (2021, Sci. Rep. 11, 15496), but we refitted V's, Cr's and Fe's to measured enthalpies, since theirs act on other orbitals and are too strong on these. With a U the d electrons can settle in several states. So where a magnetic ion's electrons have a choice of orbitals, or a magnet has little or no gap, the DFT code searches for the lowest state within the cell. Where its orbitals have less symmetry than the crystal, the atoms are free to follow.", "caveats": ["The U was chosen for oxides and halides, and favours moments. In our tests of r²SCAN+U the alloy FeAl, which has no magnetic order, got 2.7 μB on Fe."]}, "notes": ["The U was chosen for oxides and halides, and favours moments. In our tests of r²SCAN+U the alloy FeAl, which has no magnetic order, got 2.7 μB on Fe."], "caution": "Some of these results are doubtful; see the notes after them.", "structure": {"cell": {"a": 3.682, "c": 6.115}, "sites": [["Cr", "2a", 0, 0, 0], ["As", "2c", "1/3", "2/3", 0.25]], "relaxed_in": "PBE+U (U = 2.8 eV on Cr)", "starting_structure": "a measured one from the Crystallography Open Database", "before_relaxation": {"space_group": "Pnma", "cell": {"a": 5.741, "b": 3.486, "c": 6.222}, "sites": [["Cr", "4c", 0.01, 0.25, 0.19], ["As", "4c", 0.2, 0.25, 0.58]]}}, "values": {"volume_Å3_per_atom": 17.95, "density_g_per_cm3": 5.87, "band_gap_eV": 0.0, "magnetic_order": "ferromagnetic", "net_spin_moment_μB_per_formula_unit": 3.14, "largest_atomic_spin_moment_μB": 3.32}, "measured": ["The calculation began from the structure of COD 9008929 (Wyckoff, Crystal Structures, volume 1, 1963)."], "notes_on_the_results": {"notes": ["Relaxed CrAs: space group P6_3/mmc, 4 atoms in the primitive cell, 17.95 Å³ per atom, 5.87 g/cm³", "The crystal began in space group Pnma with 8 atoms in the primitive cell, and ended within 0.03 Å of this higher symmetry.", "Neighbours: Cr has 6 As at 2.62 Å and 2 Cr at 3.06 Å [CrAs₆ octahedron]. As has 6 Cr at 2.62 Å.", "Formation energy: not given, since in PBE+U it is measured from an energy of Cr fitted to oxides and halides, which may not hold here. In our tests in r²SCAN+U such fitted energies put FeS₂, MoS₂, VN, WC and NiAl 0.3 to 0.6 eV per atom above their measured enthalpies.", "Energy above competing phases: not given, for the same reason.", "Magnetism: ferromagnetic, with a net moment of 3.14 μB per formula unit (μ₀M = 1.021 T). The moments within atomic spheres, whose radii are about 0.4 of each atom's shortest bond and so grow with it, are Cr 3.32, As −0.36 μB.", "This is the lowest state found from 15 collinear starts. On the structure relaxed from parallel spins, rougher runs with fewer k-points give the states these energies in meV per Cr, by the share of Cr–Cr pairs that are opposed: parallel, 0; none at 3.06 Å, 1/3 at 3.68 Å and 2/3 at 6.37 Å, +18.1; none at 3.06 Å, 2/3 at 3.68 Å and 1/3 at 6.37 Å, +43; none at 3.06 Å, 2/3 at 3.68 Å and 2/3 at 6.37 Å, +46; all at 3.06 Å, 2/3 at 3.68 Å and 1/3 at 6.37 Å, +73. With each relaxed and with the full k-points, the best other state of this shape lies 41 meV per Cr higher. One opposed order ends in a cell of another shape, which differs from this one by a strain of up to 9%, and lies 29 meV per Cr above this state. That isn't a coupling of the spins, and isn't counted as one. An order that turns over less often, as with two layers up and two down, or unevenly, as with one spin in four, lies closer to parallel spins, at +16.4 meV per Cr with the full k-points, but isn't counted as the best other state. The list leaves out further states, from +47 up.", "Occupations of the d shells' natural orbitals, out of 1 for each spin, with U = 2.8 eV on Cr: Cr, majority 0.97 × 3, 0.71 × 2 and minority 0.22 × 2, 0.07, 0.05 × 2.", "These electrons may settle in several states, and this is the lowest that a search found in this cell.", "Band gap (PBE+U): none, so it is a metal. The density of states at the Fermi level, averaged over about 0.1 eV, is 0.32 per eV per atom. Its spin polarisation is 51%, in favour of the majority spin."], "on_the_method": {"caveats": ["Formation energy: not given, since in PBE+U it is measured from an energy of Cr fitted to oxides and halides, which may not hold here. In our tests in r²SCAN+U such fitted energies put FeS₂, MoS₂, VN, WC and NiAl 0.3 to 0.6 eV per atom above their measured enthalpies."]}}, "run_times": {"this_calculation": ["PBE+U single point, 21 runs (spin-polarised): from 5 s (8 atoms, 90 k-points) to 1.7 min (16 atoms, 112 k-points, light settings) on 4 vCPUs, summing to 6.8 min.", "PBE+U single point, 10 runs (spin-polarised): from 7 s (16 atoms, 120 k-points, light settings) to 41 s (16 atoms, 112 k-points, light settings) on 16 vCPUs, summing to 2.5 min.", "PBE+U search for the lowest filling of the orbitals, 2 runs (8 atoms, spin-polarised, light settings): 5 s (16 k-points) and 19 s (24 k-points) on 4 vCPUs (AMD EPYC).", "PBE+U relaxation, 11 runs (spin-polarised): from 10 s (8 atoms, 240 k-points, 6 steps) to 28 s (16 atoms, 288 k-points, 4 steps) on 16 vCPUs, summing to 3.3 min.", "PBE+U single point with band energies (4 atoms, 3,072 k-points, bands at 471 k-points, spin-polarised): 39 s on 16 vCPUs (Intel Xeon).", "Together these used 2.2 vCPU-hours."]}}